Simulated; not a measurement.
{"formula": "C4H8AgBF4S2", "space_group": "P-1", "property": "Bader charges", "method": {"name": "r²SCAN+rVV10, with Bader's analysis of the density", "program": "our DFT code", "known_error": "In our tests on over 100 crystals, our DFT code's and VASP's mean charges of an element differed by 0.01 e in the median, and by about 0.3 e at most, in perchlorates, where our DFT code's match a calculation with all the electrons."}, "notes": ["Sites are numbered by element in the order of the structure's list, and are given only where an element's atoms differ by 0.05 e or more.", "A Bader charge is not an oxidation state: in a salt it's usually smaller, and in an alloy it also counts how the atoms share the space.", "Our own script averages the atoms' charges, and gives any maximum of the density on a bond between two like atoms of a non-metal or metalloid to those atoms.", "The remaining notes are on the crystal's structure and ground state.", "r²SCAN+rVV10 puts Cu's and Ag's filled d levels too high, so such a compound's gap is typically 0.6 to 1.1 eV too narrow, and can close."], "structure": {"cell": {"a": 6.297, "b": 7.712, "c": 9.024, "alpha": 83.52, "beta": 81.88, "gamma": 84.73}, "sites": [["Ag", "2i", 0.1927, 0.0895, 0.9986], ["B", "2i", 0.4692, 0.2387, 0.3005], ["C", "2i", 0.0317, 0.8123, 0.3686], ["C", "2i", 0.066, 0.3431, 0.6771], ["C", "2i", 0.2491, 0.6428, 0.0746], ["C", "2i", 0.274, 0.8091, 0.3281], ["H", "2i", 0.004, 0.191, 0.5087], ["H", "2i", 0.0083, 0.5324, 0.3694], ["H", "2i", 0.0473, 0.0653, 0.6783], ["H", "2i", 0.2385, 0.3397, 0.6401], ["H", "2i", 0.2843, 0.6429, 0.9529], ["H", "2i", 0.3226, 0.5247, 0.131], ["H", "2i", 0.3404, 0.9165, 0.3701], ["H", "2i", 0.3542, 0.6869, 0.3735], ["S", "2i", 0.0384, 0.3589, 0.8781], ["S", "2i", 0.364, 0.8285, 0.1269], ["F", "2i", 0.2837, 0.2562, 0.2255], ["F", "2i", 0.3787, 0.8823, 0.7697], ["F", "2i", 0.4123, 0.1799, 0.4501], ["F", "2i", 0.4443, 0.5981, 0.7131]], "relaxed_in": "r²SCAN+rVV10", "starting_structure": "a measured one from the Crystallography Open Database"}, "values": {"mean_charges_e": {"Ag": 0.47, "B": 2.51, "C": -0.1, "H": 0.1, "S": 0.05, "F": -0.87}, "charges_of_unlike_sites_e": {"C1": 0.04, "C2": -0.1, "C3": -0.24, "C4": -0.1, "H1": 0.06, "H2": 0.06, "H3": 0.05, "H4": 0.11, "H5": 0.15, "H6": 0.15, "H7": 0.13, "H8": 0.08}, "mean_basin_volumes_Å3": {"Ag": 21.5, "B": 1.0, "C": 9.0, "H": 5.9, "S": 20.0, "F": 15.7}}, "ground_state": {"method": "r²SCAN+rVV10", "program": "our DFT code", "energy_above_hull_meV_per_atom": 27, "magnetic_order": "none"}, "notes_on_the_results": {"notes": ["The basins leave out 3% of the cell, where the density is under 0.001 electrons per bohr³.", "The remaining notes are on the crystal's structure and ground state.", "Its volume ends 8% smaller than in the measured structure from which it began. The calculation leaves out thermal and zero-point expansion.", "The crystal's relaxation began in space group P-1 with 80 atoms in the primitive cell, and ended within 0.03 Å of a smaller cell in that group."]}, "run_times": {"this_property": ["Our DFT code, r²SCAN+rVV10 single point with Bader charges (40 atoms, 96 k-points): 31 s on 16 vCPUs (AMD EPYC)."]}}